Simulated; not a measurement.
{"formula": "CsAsF6", "space_group": "R-3", "property": "band gap under pressure", "method": {"name": "r²SCAN, from cells of slightly less and more volume with the shape and atoms relaxed, at 0 K", "program": "dft", "known_error": "In our tests of r²SCAN on nine mostly stiff crystals without moments, the gap's dE/d ln V was on average 1.0 eV from the measured one and its dE/dP 7 meV per GPa, though a soft crystal's error per GPa can be many times that."}, "notes": ["The remaining notes are on the crystal's structure and ground state.", "The gap of a halide in r²SCAN is typically 25 to 35% too narrow, by our tests."], "caution": "Some of these results are doubtful; see the notes after them.", "structure": {"cell": {"a": 7.707, "c": 7.913}, "sites": [["Cs", "3a", 0, 0, 0], ["As", "3b", 0, 0, 0.5], ["F", "18f", 0.0512, 0.204, 0.6279]], "relaxed_in": "r²SCAN", "starting_structure": "a calculated one from the Materials Project"}, "values": {"gap_slope_with_pressure_meV_per_GPa": 63.4, "gap_slope_with_log_volume_eV": -0.95, "least_direct_gap_slope_with_log_volume_eV": -1.8, "hydrostatic_bulk_modulus_GPa": 15.0}, "ground_state": {"method": "r²SCAN", "program": "dft", "energy_above_hull_meV_per_atom": 0, "band_gap_eV": 6.78, "magnetic_order": "none"}, "notes_on_the_results": {"notes": ["With 2% less and more volume (steps of 0.02 in ln V), and the shape and atoms relaxed, the pressure changes by +0.32 and −0.28 GPa, which is a bulk modulus of 15.0 GPa. Each 1% of volume changes a by 0.34% and c by 0.32%.", "The r²SCAN gap changes by +19 meV when squeezed and by −19 meV when stretched, so dE/d ln V is −0.95 eV and dE/dP is 63.4 meV per GPa.", "The least direct gap changes by +38 meV when squeezed and by −34 meV when stretched, so its dE/d ln V is −1.80 eV and its dE/dP is 119.7 meV per GPa.", "A slope of under 1 eV in the volume is within the method's error, so even its sign is unsure."]}, "run_times": {"this_property": ["r²SCAN relaxation in a fixed cell, 7 runs (8 atoms, 275 k-points): from 5 s (1 step) to 10 s (4 steps) on 16 vCPUs (AMD EPYC), summing to 53 s.", "r²SCAN single point with band energies, 3 runs (8 atoms, 81 k-points): from 7 s (bands at 33 k-points) to 7 s (bands at 51 k-points) on 4 vCPUs (AMD EPYC), summing to 21 s.", "Together these used 16 vCPU-minutes."]}}